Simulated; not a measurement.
{"formula": "YScZn2", "space_group": "Fm-3m", "property": "relaxed structure and formation energy", "method": {"name": "r²SCAN", "program": "dft", "known_error": "On alloys and other crystals with few anions or none in our tests, it missed measured formation enthalpies by 0.05 eV per atom and volumes by 1.5% on average. Its competing phases and elements may have used any of our builds. Put on one zero, their energies agreed within 0.13 meV per atom in nine of ten, but about one magnetic run in fifty ended in another state."}, "notes": ["A learned potential took the relaxation's first steps, and DFT finished it. No distortion of lower symmetry was looked for, except any that an order of spins or orbitals brings, so the crystal may be unstable against one.", "The hull is built from a list of measured and predicted phases of these elements, in the same method. Most of those were relaxed by a learned potential and then loosely by DFT, which in a few left the potential's cell as it was.", "In our tests the cohesive energies of 22 transition metals missed by 0.4 eV per atom on average, and a compound carries its elements' errors in proportion.", "The states at the Fermi level are averaged over about 0.1 eV.", "The formation energy is relative to hcp Y (ferromagnetic in r²SCAN, unlike the real metal; the moments lower that metal by about 40 meV per Y atom), hcp Sc (ferromagnetic in r²SCAN, unlike the real metal; the moments lower that metal by about 40 meV per Sc atom) and hcp Zn.", "Our list of phases has no other structure of this formula, so none was compared.", "The relaxed crystal is itself among the listed phases, one from the Materials Project."], "values": {"formation_energy_eV_per_atom": -0.382, "energy_above_hull_meV_per_atom": 15, "cohesive_energy_eV_per_atom": 3.15, "band_gap_eV": 0.0, "states_at_fermi_level_per_eV_per_atom": 0.85, "unenhanced_sommerfeld_coefficient_mJ_per_K2_per_mol_of_atoms": 2.01, "density_g_per_cm3": 5.34, "volume_Å3_per_atom": 20.57, "magnetic_order": "none", "dimensions_of_bonding": 3, "is_polar": false, "nearest_neighbours_Å": {"Sc–Zn": 2.99, "Y–Zn": 2.99}, "neighbours": {"Y": "8 Zn at 2.99 Å and 6 Sc at 3.45 Å", "Sc": "8 Zn at 2.99 Å and 6 Y at 3.45 Å", "Zn": "4 Y at 2.99 Å and 4 Sc at 2.99 Å"}, "shortest_distances_of_other_pairs_Å": {"Zn–Zn": 3.45}, "lowest_mixture_of_other_formulas": [{"formula": "ScZn", "space_group": "Pm-3m", "share_of_atoms": 0.5, "formation_energy_eV_per_atom": -0.407, "structure_is_from": "the Materials Project"}, {"formula": "YZn", "space_group": "Pm-3m", "share_of_atoms": 0.5, "formation_energy_eV_per_atom": -0.385, "structure_is_from": "the Materials Project"}], "energy_above_that_mixture_meV_per_atom": 15}, "structure": {"cell": {"a": 6.904}, "sites": [["Y", "4a", 0, 0, 0], ["Sc", "4b", 0.5, 0.5, 0.5], ["Zn", "8c", 0.25, 0.25, 0.25]], "relaxed_in": "r²SCAN", "before_relaxation": {"source": "a calculated one from the Alexandria database", "space_group": "Fm-3m", "cell": {"a": 6.94}, "sites": [["Y", "4a", 0, 0, 0], ["Sc", "4b", 0.5, 0.5, 0.5], ["Zn", "8c", 0.25, 0.25, 0.25]]}}, "notes_on_the_results": {"notes": ["No lower state came from starting with parallel or opposed spins."]}, "run_times": {"relaxation_and_ground_state": ["The learned potential PET-MAD, first guess at the structure, which DFT may not use (4 atoms): 9 s on 4 vCPUs (Intel Xeon).", "r²SCAN single point, 13 runs: from 5 s (4 atoms, 5×5×5 k-mesh, spin-polarised) to 18 s (8 atoms, 256 k-points, spin-polarised, light settings) on 4 vCPUs (AMD EPYC), summing to 1.7 min.", "r²SCAN relaxation, 2 runs (4 atoms, 4 steps): 7 s (8×8×8 k-mesh) and 14 s (14×14×14 k-mesh) on 4 vCPUs (AMD EPYC).", "r²SCAN single point with band energies (4 atoms, 8×8×8 k-mesh, bands at 108 k-points): 5 s on 4 vCPUs (AMD EPYC).", "Together these used 9.1 vCPU-minutes."]}}